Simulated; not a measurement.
{"formula": "K3NO4", "space_group": "Pnma", "property": "relaxed structure and formation energy", "method": {"name": "r²SCAN", "program": "dft", "known_error": "On oxides and halides in our tests, it missed measured formation enthalpies by 0.07 eV per atom and volumes by 1% on average. Its competing phases and elements may have used one too. Put on one zero, their energies agreed within 0.13 meV per atom in nine of ten, but about one magnetic run in fifty ended in another state."}, "notes": ["A learned potential took the relaxation's first steps, and DFT finished it. No distortion of lower symmetry was looked for, except any that an order of spins or orbitals brings, so the crystal may be unstable against one.", "The hull is built from a list of measured and predicted phases of these elements, in the same method. Most of those were relaxed by a learned potential and then loosely by DFT, which in a few left the potential's cell as it was.", "A label such as K1 counts that element's sites, in the structure's order.", "The formation energy is relative to bcc K, N₂ molecules and O₂ molecules.", "Our list of phases has no other structure of this formula, so none was compared.", "The gap in r²SCAN is typically 20 to 30% too narrow, by our tests."], "values": {"formation_energy_eV_per_atom": -1.158, "energy_above_hull_meV_per_atom": 0, "cohesive_energy_eV_per_atom": 3.5, "band_gap_eV": 4.47, "gap_is_direct": true, "least_direct_gap_eV": 4.47, "density_g_per_cm3": 2.65, "volume_Å3_per_atom": 15.29, "magnetic_order": "none", "dimensions_of_bonding": 3, "is_polar": false, "nearest_neighbours_Å": {"N–O": 1.39, "K–O": 2.54}, "neighbours": {"K1": "6 O at 2.54 to 2.86 Å [1 more O at 3.41 Å]", "K2": "8 O at 2.71 to 3.15 Å", "N": "4 O at 1.39 Å", "O1": "1 N at 1.39 Å and 5 K (1 at 2.54, 2 at 2.71 and 2 at 2.72 Å)", "O2": "1 N at 1.39 Å and 5 K (1 at 2.60, 2 at 2.71 and 2 at 2.76 Å)", "O3": "1 N at 1.39 Å and 6 K at 2.72 to 3.15 Å"}, "shortest_distances_of_other_pairs_Å": {"K–N": 3.03, "K–K": 3.28}, "lowest_mixture_of_other_formulas": [{"formula": "KNO3", "space_group": "Pnma", "share_of_atoms": 0.625, "formation_energy_eV_per_atom": -1.059, "structure_is_from": "the Materials Project"}, {"formula": "K2O", "space_group": "Fm-3m", "share_of_atoms": 0.375, "formation_energy_eV_per_atom": -1.167, "structure_is_from": "the Materials Project"}], "energy_above_that_mixture_meV_per_atom": -59}, "measured": ["Measured at an unlisted temperature: a = 10.921 Å, b = 7.952 Å and c = 5.667 Å (Bremm and Jansen, Zeitschrift für anorganische und allgemeine Chemie 608, 56, 1992; COD 1535489). The relaxed volume is 0.6% smaller. In the measured cell, the relaxed fractional coordinates put every atom within 0.03 Å of its measured place.", "Measured: volume 15.38 Å³/atom (diffraction)."], "structure": {"cell": {"a": 10.86, "b": 7.934, "c": 5.679}, "sites": [["K", "4c", 0.0685, 0.25, 0.1252], ["K", "8d", 0.1435, 0.0081, 0.6761], ["N", "4c", 0.384, 0.25, 0.7874], ["O", "4c", 0.2728, 0.25, 0.9074], ["O", "4c", 0.4797, 0.25, 0.9505], ["O", "8d", 0.1077, 0.6062, 0.1497]], "relaxed_in": "r²SCAN", "before_relaxation": {"source": "a measured one from the Crystallography Open Database", "space_group": "Pnma", "cell": {"a": 10.921, "b": 7.952, "c": 5.667}, "sites": [["K", "4c", 0.0692, 0.25, 0.1267], ["K", "8d", 0.1436, 0.008, 0.6759], ["N", "4c", 0.3829, 0.25, 0.7847], ["O", "4c", 0.273, 0.25, 0.9077], ["O", "4c", 0.4792, 0.25, 0.9468], ["O", "8d", 0.1087, 0.6059, 0.1477]]}}, "notes_on_the_results": {"notes": ["The relaxed crystal is itself among the listed phases, one from the Materials Project, and the Materials Project or the COD lists a sample in its space group.", "No moments survive from a start with parallel spins.", "The band gap is direct, at Γ."]}, "run_times": {"relaxation_and_ground_state": ["The learned potential PET-MAD, first guess at the structure, which DFT may not use (32 atoms): 17 s on 4 vCPUs (AMD EPYC).", "r²SCAN single point (32 atoms, 24 k-points, spin-polarised): 33 s on 4 vCPUs (AMD EPYC).", "r²SCAN single point (32 atoms, 90 k-points): 17 s on 16 vCPUs (AMD EPYC).", "r²SCAN relaxation (32 atoms, 24 k-points, 5 steps): 14 s on 16 vCPUs (AMD EPYC).", "r²SCAN single point with band energies (32 atoms, 24 k-points, bands at 58 k-points): 20 s on 16 vCPUs (AMD EPYC).", "r²SCAN single point with band energies (32 atoms, 24 k-points, bands at 4 k-points): 13 s on 4 vCPUs (AMD EPYC).", "Together these used 18 vCPU-minutes."]}}